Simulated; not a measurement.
{"formula": "HgGeSe", "space_group": "C2/m", "property": "Seebeck coefficient against doping and temperature", "of": {"carriers": "holes"}, "method": {"name": "Boltzmann equation at a constant relaxation time, on r²SCAN's bands with spin–orbit coupling and without rVV10", "program": "The DFT code and BoltzTraP2 26.3.1", "known_error": "In our tests on six undoped semimetals at 300 K, it had the wrong sign in four, and missed the measured coefficients by 9 to 177 μV/K. In later tests with the DFT code on ScAs and WSi₂, whose bands overlap by over 1 eV, it had the right signs, and missed their small coefficients by up to 7 μV/K. Our only test on a doped crystal whose bands overlap by over 0.1 eV in r²SCAN was Cu₃SbSe₄, which is really a semiconductor, and there it missed measured coefficients by up to 340 μV/K. Our checks add no k-points between the lines that a note describes, so a value can occasionally be off by several times what they show, above all where many bands cross near an edge, as in a supercell."}, "notes": ["Each mass is that of one parabolic band with as many holes and the same conductivity or Seebeck coefficient. Those are of the holes alone, and count the undoped crystal's own among them.", "The values without an axis are for grains of all orientations side by side. In so low a symmetry the axes are the conductivity's principal ones, which are found anew at each doping and temperature.", "While one sign of carrier conducts, the coefficient depends on how the relaxation time changes with energy, and not on its length. The second set of values has scattering in proportion to the density of states, which in doped crystals missed measurements by more, nearly always falling short, and sometimes had the wrong sign. Among undoped semimetals it had the measured sign in CoSi, NbP, NbAs, TaAs and ScAs, but on r²SCAN's bands not in Fe₂VAl.", "Doping only moves the Fermi level in the static crystal's bands, which is crude at 10²¹ per cm³. Phonon drag and polarons are left out, and whether the crystal can be so doped or so heated isn't calculated."], "caution": "Some of these results are doubtful; see the notes after them.", "values": {"net_doping_per_cm3": [1e+18, 1e+19, 1e+20, 1e+21], "seebeck_coefficient_microvolt_per_K": {"300 K": [-19, -18, -16, 8], "600 K": [-31, -31, -27, 19], "900 K": [-40, -39, -34, 25]}, "seebeck_coefficient_with_scattering_by_density_of_states_microvolt_per_K": {"300 K": [23, 23, 25, -23], "600 K": [25, 26, 26, -34], "900 K": [23, 23, 23, -32]}, "seebeck_coefficient_by_axis_microvolt_per_K": {"best conducting": {"300 K": [-21, -21, -20, 5], "600 K": [-39, -39, -36, 13], "900 K": [-53, -53, -49, 18]}, "second": {"300 K": [-1, 0, 1, 11], "600 K": [3, 3, 5, 24], "900 K": [8, 8, 11, 29]}, "third": {"300 K": [-39, -38, -27, 14], "600 K": [-55, -54, -43, 29], "900 K": [-63, -62, -52, 38]}}, "conductivity_over_relaxation_time_1e18_per_ohm_m_s": {"300 K": [63, 63, 59, 65], "600 K": [65, 64, 61, 65], "900 K": [67, 67, 64, 65]}, "conductivity_over_relaxation_time_by_axis_1e18_per_ohm_m_s": {"best conducting": {"300 K": [120, 120, 120, 100], "600 K": [120, 120, 120, 100], "900 K": [130, 130, 120, 100]}, "second": {"300 K": [43, 43, 43, 64], "600 K": [45, 45, 46, 64], "900 K": [48, 48, 49, 65]}, "third": {"300 K": [22, 22, 19, 31], "600 K": [24, 24, 22, 30], "900 K": [27, 27, 26, 30]}}, "undoped_seebeck_coefficient_microvolt_per_K": {"300 K": -19, "600 K": -31, "900 K": -40}, "undoped_seebeck_coefficient_with_scattering_by_density_of_states_microvolt_per_K": {"300 K": 23, "600 K": 25, "900 K": 23}, "undoped_seebeck_coefficient_by_axis_microvolt_per_K": {"best conducting": {"300 K": -22, "600 K": -39, "900 K": -53}, "second": {"300 K": -1, "600 K": 3, "900 K": 8}, "third": {"300 K": -39, "600 K": -55, "900 K": -63}}, "undoped_conductivity_over_relaxation_time_1e18_per_ohm_m_s": {"300 K": 63, "600 K": 65, "900 K": 67}, "undoped_conductivity_over_relaxation_time_by_axis_1e18_per_ohm_m_s": {"best conducting": {"300 K": 120, "600 K": 120, "900 K": 130}, "second": {"300 K": 43, "600 K": 45, "900 K": 48}, "third": {"300 K": 22, "600 K": 24, "900 K": 27}}, "undoped_carriers_of_each_sign_per_cm3": {"300 K": 2.6e+20, "600 K": 2.8e+20, "900 K": 3.2e+20}, "fermi_level_below_the_valence_band_top_eV": {"300 K": [0.4, 0.4, 0.42, 0.78], "600 K": [0.41, 0.41, 0.44, 0.76], "900 K": [0.43, 0.43, 0.46, 0.74]}, "conductivity_mass_in_electron_masses": {"300 K": [0.22, 0.22, 0.23, 0.43], "600 K": [0.23, 0.23, 0.24, 0.44], "900 K": [0.26, 0.26, 0.27, 0.45]}, "seebeck_mass_in_electron_masses": {"300 K": [0.29, 0.29, 0.28, 0.28], "600 K": [0.29, 0.29, 0.29, 0.34], "900 K": [0.3, 0.3, 0.3, 0.38]}, "highest_power_factor_over_relaxation_time_1e10_W_per_m_K2_s": {"300 K": 0.47, "600 K": 2.4, "900 K": 4.0}, "doping_at_that_power_factor_per_cm3": {"300 K": 1e+21, "600 K": 1e+21, "900 K": 1e+21}, "seebeck_coefficient_at_that_power_factor_microvolt_per_K": {"300 K": 8, "600 K": 19, "900 K": 25}, "overlap_of_these_bands_eV": 0.61}, "structure": {"cell": {"a": 17.924, "b": 3.582, "c": 5.022, "beta": 87.39}, "sites": [["Hg", "4i", 0.0407, 0, 0.2373], ["Ge", "4i", 0.3288, 0, 0.6037], ["Se", "4i", 0.1851, 0, 0.7471]], "relaxed_in": "r²SCAN+rVV10", "starting_structure": "a calculated one from the Alexandria database"}, "ground_state": {"method": "r²SCAN+rVV10", "program": "dft", "energy_above_hull_meV_per_atom": 131, "magnetic_order": "none"}, "notes_on_the_results": {"notes": ["The undoped crystal's own electrons and holes change the coefficient by 10 μV/K or more up to 10²⁰ per cm³ at 300 K, up to 10²⁰ at 600 K and up to 10²⁰ at 900 K, and the second set's often at heavier doping and lower temperature too. Those values, of which some even have their sign reversed, hang on the overlap, and on giving electrons and holes the same relaxation time. r²SCAN can close a real gap. HSE06 gives these bands no gap.", "The bands have an overlap of 0.61 eV, against an overlap of 0.56 eV without spin–orbit coupling. A narrow gap or an overlap can change much with the method, and these results with it.", "Within 0.3 eV of their top, the valence bands have maxima at a point near k = (0.99, 0.16, 0) (2 valleys). Here k is in the reciprocal axes of the conventional cell. Valleys with a barrier of under 15 meV between them count as one. Where two bands cross, the interpolation can make the crossing look like a valley.", "The sums count the calculated bands' states within 1.2 eV of the band edges, with BoltzTraP2's limit on the Fermi function's argument (fd._FD_XMAX) set to 60. For the second set, our script finds the mean squared velocity at each energy in bins of 0.005 meV, on up to eight randomly shifted k-meshes.", "BoltzTraP2 interpolated the bands from 2,344 k-points that symmetry leaves distinct, and misses further points near the edges by about 1 meV. The crystal's lattice planes lie up to 9.0 Å apart, so each k-point near a band edge was put on a line of 16 across the zone, at right angles to those planes. As a check, the sums were repeated with lines of half as many, and with a Fourier series that is smoother from one line to the next, and on a coarser mesh of the interpolated bands, each time with other random shifts. That changes the given tables of Seebeck coefficients and conductivities by 1% or less, with a coefficient's size taken as at least 86 μV/K and at most 500.", "If the real crystal has a gap, even HSE06 may leave it too narrow or closed, since the structure was relaxed without one, which can move the bonds that set it.", "The undoped values hang on the overlap, and the coefficient above all on the assumption that electrons and holes have the same relaxation time. At 300, 600 and 900 K the two sets disagree even in its sign, so the bands alone don't settle it.", "The highest power factor is sought among the dopings of 10¹⁷ to 10²¹ per cm³ that give the coefficient the carriers' own sign, and leave the Fermi level within 0.5 eV of the overlap. At 300, 600 and 900 K it is still rising at one of those limits. At 300, 600 and 900 K its coefficient is under 100 μV/K in size, so the carriers' own conduction of heat would leave a poor thermoelectric.", "The remaining notes are on the crystal's structure and ground state.", "The crystal's relaxation moved far from the starting structure.", "The crystal's strongest bonds, judged by their lengths, formed chains before its relaxation, and now form a three-dimensional network.", "Another structure of this formula, one from Alexandria in space group P2_1/m, lies 59 meV per atom below the crystal."]}, "run_times": {"this_property": ["r²SCAN single point, 2 runs (6 atoms): 5 s (60 k-points) and 44 s (560 k-points) on 4 vCPUs.", "r²SCAN single point with band energies, 2 runs (6 atoms, 288 k-points): 20 s (bands at 404 k-points) and 35 s (bands at 1,263 k-points) on 16 vCPUs (Intel Xeon).", "r²SCAN single point with band energies, 2 runs (6 atoms, 288 k-points): 17 s (bands at 15 k-points) and 28 s (bands at 24 k-points) on 4 vCPUs (Intel Xeon).", "r²SCAN+SOC single point with band energies, 3 runs (6 atoms, 336 k-points): from 39 s (bands at 86 k-points) to 61 s (bands at 306 k-points) on 16 vCPUs (Intel Xeon), summing to 2.6 min.", "r²SCAN+SOC single point with band energies, 7 runs (6 atoms, 336 k-points): from 1.8 min to 6.1 min (both of those: bands at 248 k-points) on 4 vCPUs (Intel Xeon), summing to 26 min.", "BoltzTraP2, band interpolation and Boltzmann transport, 4 runs (6 atoms, 5 bands): from 21 s (1,938 irreducible k-points) to 39 s (2,344 irreducible k-points) on 4 vCPUs, summing to 2.0 min.", "BoltzTraP2, band interpolation and search for valleys (6 atoms, 5 bands, 615 irreducible k-points): 6 s on 4 vCPUs (AMD EPYC).", "Together these used 2.9 vCPU-hours."]}}